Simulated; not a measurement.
{"formula": "Rb2Sc2Sb2S", "space_group": "I4/mmm", "property": "orbital make-up of the electronic states", "method": {"name": "r²SCAN+rVV10, with Löwdin's projections of the states", "program": "our DFT code", "known_error": "In our tests on 61 crystals, our DFT code and VASP agreed within 0.05 eV on a centre and 1 point on a share nine times in ten, but another choice of orbitals often changes a share by 10 to 60% of itself, and typically moves a centre by 0.1 eV, or by 0.3 for an early metal's d and 0.7 for a metal's p."}, "notes": ["Our DFT code projects the states on free atoms' orbitals, made orthogonal by Löwdin's method, and our own script averages over energy, so counts and shares are approximate.", "A shell's centre is the mean energy of the middle 80% of its filled states, over all its element's atoms, and its marks are the means around their 10% and 90% points. Its count includes its share of the bonds, so a formally empty shell has one too.", "Energies are from the Fermi level, and states are counted down to −17 eV. A shell may have gaps between its marks, so its centre is a mean and needn't be a level. Weight in a distant band can pull a mark far out, and the centre too.", "Densities of states are of both spins, and are converged to about 5%, except beside narrow peaks and in dips. Those at the Fermi level are averaged over about 0.1 eV, so beside a steep edge they take in its tail.", "The empty d shell of Rb isn't projected on, though those of Ca, Sr and Ba are. So the other atoms' figures take in part of that weight, and can read up to about a fifth higher than they would beside one of those three.", "The rest of the states lies in shells that aren't named, such as most elements' outer s, or in no orbital, as between the atoms. Most metals' empty p shells aren't projected on, so their neighbours' counts and shares take in part of that weight.", "The d shell of Sc is wide enough to take in part of the neighbours' states, so its weight in the filled states and at the Fermi level can be too high.", "These states are calculated without spin–orbit coupling, which would split Rb 4p and Sb 5p."], "structure": {"cell": {"a": 4.924, "c": 18.251}, "sites": [["Rb", "4e", 0, 0, 0.1815], ["Sc", "4c", 0, 0.5, 0], ["Sb", "4e", 0, 0, 0.3955], ["S", "2a", 0, 0, 0]], "relaxed_in": "r²SCAN+rVV10", "starting_structure": "a calculated one from the Alexandria database"}, "values": {"filled_shells": {"Rb 4p": {"electrons_per_atom": 6.0, "centre_eV": -12.11, "lower_mark_eV": -12.2, "upper_mark_eV": -12.0}, "Sc 3d": {"electrons_per_atom": 1.7, "centre_eV": -2.71, "lower_mark_eV": null, "upper_mark_eV": -1.0}, "Sb 5s": {"electrons_per_atom": 1.7, "centre_eV": -8.59, "lower_mark_eV": -9.1, "upper_mark_eV": -7.2}, "Sb 5p": {"electrons_per_atom": 4.3, "centre_eV": -1.65, "lower_mark_eV": -2.9, "upper_mark_eV": -0.5}, "S 3p": {"electrons_per_atom": 4.8, "centre_eV": -4.67, "lower_mark_eV": -5.6, "upper_mark_eV": -3.3}}, "states_at_the_fermi_level_per_eV_per_atom": 0.2, "mean_states_per_eV_per_atom_in_ranges_from_the_fermi_level": {"−1.5 to 0 eV": 0.47, "−0.3 to 0 eV": 0.32, "0 to 0.3 eV": 0.12, "0 to 1.5 eV": 0.51}, "shares_at_the_fermi_level_percent": {"Sb 5p": 70, "Sc 3d": 17, "S 3p": 5, "Sb 5s": 1, "the rest": 7}, "states_at_the_fermi_level_per_eV_per_atom_of_its_element": {"Sc 3d": 0.12, "Sb 5s": 0.006, "Sb 5p": 0.49, "S 3p": 0.064}}, "ground_state": {"method": "r²SCAN+rVV10", "program": "our DFT code", "energy_above_hull_meV_per_atom": 0, "magnetic_order": "none"}, "notes_on_the_results": {"notes": ["Part of Sc 3d lies far down, among the s bands, which pull its lower mark down to −7.9 eV, so that isn't given as a value.", "Within 1.5 eV of the Fermi level the density of states, per eV and atom and averaged over about 0.1 eV, is highest (2.04) at the lower end of that range. Within 1.5 eV of the Fermi level it is lowest (0.11) at +0.25 eV."]}, "run_times": {"this_property": ["Our DFT code, r²SCAN+rVV10 single point with density of states (7 atoms, 8×8×8 k-mesh, 14×14×14 k-mesh for the density of states): 55 s on 16 vCPUs (Intel Xeon)."]}}